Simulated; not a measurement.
{"film": "amorphous In–Sn oxide (In:Sn = 1:1)", "defect": "one H in an oxygen vacancy", "series": "Single H atoms in oxygen vacancies in amorphous In–Sn oxide (In:Sn = 1:1), from site to site", "method": "Plane-wave PAW DFT in our DFT code, at the one k-point (¼, ¼, ¼) and at the film's own fixed lattice. r²SCAN found the structures, with the middle of a smooth cutoff at 330 eV in the searches and then at 540 eV. HSE06, DD-PBE0 and HISS are single points at those structures, at 510 eV. DD-PBE0 has 1/ε∞ = 0.252 of exact exchange, by the film's calculated ε∞, and HISS is a double range-separated hybrid. An even number of electrons was relaxed without spin, and then tested for a lower magnetic state in r²SCAN, but in the hybrids only at saddles with a narrow gap. \"HSE06, relaxed\" is no single point, but has each structure converged again in HSE06. At each charge DFT relaxed starting structures about the site, and for a full shell that stayed there a learned potential proposed more. The lowest form at the site was taken, which needn't be the lowest in the cell. Where hops were searched, it then settled, step by step, into any lower minimum that it reaches with its electrons kept, either over less than 0.2 eV or, if that minimum is no hop away, by a way no higher than its lowest hop. Values are for the settled form unless they say otherwise. Only forms with the H on metal were searched, and a hydroxyl beside trapped electrons may lie lower, as one did by 1.1 eV in r²SCAN in a cell of amorphous SnO₂. Further electrons count as the defect's if a metal within 4.2 Å of the H has a good share of them, so their trap may be a new bond beside it. Some starts at −1 moved metals, an O or the H by 1 to 3 Å to make room for one, and how fast such a form arises is unknown. The learned potential followed up only the first round of those starts, and only where that gave a new or lower form. A formation energy has the Fermi level at the conduction edge, counts O from ½O₂ and H from ½H₂ at rest, and has Kumagai and Oba's correction for a charge's images. A level (q/q′) is the Fermi level at which those charges tie. Levels are counted from the same method's conduction edge in the perfect cell, with its atoms at rest, so a negative one is in the gap and a positive one in the band. That edge is at Γ, from a 2×2×2 mesh. Electrons that spread over more than a quarter of the atoms are the band's, and give no value. Atoms' shares and charges, lengths and harmonic wavenumbers are r²SCAN's. A free energy adds the ideal gas and three modes for each atom that comes or goes, and no other change in the film's vibrations or edges. To see whether the glass itself had relaxed, each full shell's form was undone, with any missing O put back in the best of up to 25 holes. A form one hop away wasn't, and may include such a gain. It's the end of one of the lowest few hops, and others may end lower. A metal counts as bonded to O and to H within 2.65 and 2.45 Å for In and 2.6 and 2.35 Å for Sn. A bond to O is broken or made if it passes that by 0.15 Å on both sides. Coordinates are in Å from the O, the vacant site, the H or the middle of two H.", "film's_making": "The film is modelled by 6 cubic and periodic cells of 154 atoms, with no surface and no hydrogen of their own. They're fully oxidised (In at +3, Sn at +4), so no cation dopes them, and they have no carriers. A learned potential cooled each from a melt, at 30 K/ps from 1,900 to 700 K, at no pressure. Its cations began mixed at random, and cells so small can't show whether they would separate. 1 more of this film's cells was dropped for beginning to crystallise. r²SCAN relaxed the cells to zero pressure, though a cube keeps a shear stress, mostly of 1 to 2 GPa, and aged them: it put a vacancy (neutral, and +2) or a proton at each O, or a hydride beside each metal atom, relaxed, undid that and relaxed again, and kept forms that were over 0.04 eV lower with no O–O or metal–metal bond. A wider search can still find lower ones. A sputtered or ALD film isn't made so, and its structure may differ.", "known_errors": "A random sample of defects was repeated, across some tens of amorphous oxides of In or Sn with various other cations. At the same structures, 34 r²SCAN levels differed in VASP by 0.03 eV, and 70 formation energies by 0.05 (root mean squares; 2 and 4% of the gap). From each method's conduction edge, 136 levels lay on average 0.53 eV higher in r²SCAN than in the RPA with G₀W₀'s edge, and 0.38 higher in HSE06 (20 and 14% of G₀W₀'s gap). DD-PBE0's and HISS's differed from the RPA's by 2 and 4% of it (root mean squares), though their gaps are 19 and 23% wider. None of those was a one-electron level, or that of a hydroxyl's own search. The following tests are of the same methods in amorphous In–Ga–Zn oxides, and not in this film. At 34 sites r²SCAN's search was repeated with twice the effort and another seed. Of their 60 forms, 49 kept their energy within 0.05 eV. Seven came out lower, by up to 0.4 eV (about 30% of r²SCAN's gap), and four higher, by up to 0.75. Forms in five compositions were relaxed again in cells eight times as large, in r²SCAN at the lower cutoff and with no new search. Some bare vacancies then gave their electrons to the band, and fell by 0.4 to 1.5 eV (30% of r²SCAN's gap or more), so the small cell can hold forms that a film wouldn't. They were all three neutral ones whose filled level lay within 0.3 eV of the conduction edge, three of 13 from there to 0.7, and seven of nine at +1 within 0.6, but none of 13 deeper forms. With electrons kept at the defect, 39 levels moved by 0.05 eV (root mean square; 4% of that gap), and 81 formation energies by 0.06, but 20 others, in which more than five atoms move over 0.5 Å, by 0.18 (15%). Those tests were made before starts that rearrange the film were added at −1. With about twice the starts, that form's energy then stayed within 0.05 eV at 11 of 16 sites, fell at two, by up to 0.7 eV (about half of r²SCAN's gap), and rose at three, by up to 0.5. In cells eight times as large, 20 forms with two electrons trapped beside one H were relaxed again too. Five of the nine whose filled level lay over r²SCAN's conduction edge or within 0.3 eV of it gave them to the band, but none of 11 deeper ones. With their electrons kept, their levels moved by 0.05 eV (root mean square; 3% of r²SCAN's gap).", "lab_check": "Nothing that this method gives for defects in this film has been checked against measurements. Against six measured amorphous oxides with Sn or Mg, HSE06's gaps were on average 31% too narrow, and HISS's and DD-PBE0's 12 and 15% off (root mean squares). What follows is of the same method in oxides of In, Ga and Zn alone. We found no measured thermodynamic level or formation energy of this defect in an amorphous film, so those and their trends with composition are unchecked. In crystalline ZnO, r²SCAN makes H on an O site a shallow donor, as is observed. Five of hydrogen's harmonic wavenumbers in crystalline ZnO and In₂O₃ were 5.3% from measured ones in r²SCAN (root mean square, with the stretches' anharmonicity taken out), which just misses our bar of 5%. This defect's two were 8% low and 5% high. HSE06's gap of amorphous InGaZnO₄ is 21% under measured ones, and DD-PBE0's and HISS's are 8 to 9% over.", "cell": {"atoms": "In28 Sn28 O98", "side_Å": 12.59, "film's_density_g/cm³": 6.7}, "site": "cell 5, site 84 (In2Sn), an O that was chosen at random, apart from its cell's others", "that_O_in_the_perfect_film": {"its_metals_(and_how_many_O_each_has)": "Sn at 1.92 Å (5 O), In at 2.01 Å (5 O), In at 2.10 Å (6 O)", "Bader_charge_e": -1.29, "electron's_potential_energy_over_the_mean_at_O_eV": 0.68, "atoms_within_3.5_Å_xyz": "O 0.00 0.00 0.00; Sn 0.23 -0.54 -1.83; In 0.97 0.73 1.60; In -1.42 -1.31 0.81; O -1.68 -1.61 -1.33; O -2.56 0.64 0.61; O 0.27 -2.70 0.31; O 2.29 1.55 0.26; O -0.47 -0.51 2.76; O -0.36 1.14 -2.63; O 2.36 -0.92 1.63; O 2.32 -0.35 -1.92; O -1.13 2.89 -0.37; O -0.28 2.24 2.25"}, "cell's_gap_eV": {"r²SCAN": 0.96, "HSE06": 1.95, "DD-PBE0": 2.66, "HISS": 2.93, "HSE06, relaxed": 2.06}, "calculated_static_permittivity_in_the_correction": 15.3, "charges": [{"charge": "+1", "starting_structures": "27", "hydrogen_is": "H on metal", "hydrogen": [{"nearest_O_Å": 2.571, "its_metals": "Sn at 1.79 Å (5 O), In at 1.92 Å (4 O), In at 2.38 Å (5 O)", "Bader_charge_e": -0.45}], "from_the_chosen_site_Å": 0.17, "film's_change": {"furthest_move": "O by 0.36 Å"}, "atoms_within_3.5_Å_xyz": "H 0.00 0.00 0.00; Sn 0.24 -0.76 -1.61; In 0.90 0.54 1.61; In -1.58 -1.52 0.94; O 0.33 -2.54 0.24; O 2.18 1.39 0.25; O -2.49 0.47 0.67; O -1.70 -1.68 -1.17; O -0.38 0.90 -2.48; O -0.52 -0.70 2.72; O -1.12 2.69 -0.33; O 2.29 -0.55 -1.80; O 2.33 -1.03 1.66; O -0.31 2.05 2.27", "H's_wavenumbers_cm⁻¹": [1762, 870, 763], "formation_energy_eV": {"r²SCAN": 1.93, "HSE06": 1.96, "DD-PBE0": 2.28, "HISS": 2.7, "HSE06, relaxed": 2.0}, "of_which_the_images'_correction_in_r²SCAN_eV": 0.1, "a_lower_form_one_hop_away": {"hop": "from H on metal to a hydroxyl", "barrier_in_r²SCAN_eV": 0.92, "formation_energy_eV": {"r²SCAN": 1.03, "HSE06": 0.8, "DD-PBE0": 1.12, "HISS": 1.51, "HSE06, relaxed": 0.82}}, "to_add_for_a_free_energy_eV": {"note": "Those two gases can't be in equilibrium together. In H₂, water sets a far lower potential for O, which wasn't calculated."}}, {"charge": "0", "starting_structures": "4, of which 4 gave electrons to the conduction band", "no_form": "r²SCAN found none here, and the hybrids weren't tried."}, {"charge": "−1", "starting_structures": "102, of which 87 gave electrons to the conduction band, 5 went to another place or bonding and 1 trapped their charge elsewhere in the film", "hydrogen_is": "H on metal", "hydrogen": [{"nearest_O_Å": 2.342, "its_metals": "In at 1.84 Å (4 O), Sn at 1.96 Å (3 O), In at 2.10 Å (5 O)", "Bader_charge_e": -0.49}], "trapped_electrons": {"of_the_highest_filled_level": "Sn with 3 O has 26% (and gains 1.01 e), In with 5 O has 7% (and gains 0.15 e)", "closest_of_those_metals": "Sn–In at 3.23 Å, against 3.71 in the perfect film"}, "from_the_chosen_site_Å": 0.39, "film's_change": {"furthest_move": "O by 1.42 Å", "move_over_0.5_Å": "4 O, 1 In and 1 Sn", "bonds_broken": "1 In–O and 3 Sn–O", "bonds_made": "1 In–O and 1 Sn–O"}, "atoms_within_3.5_Å_xyz": "H 0.00 0.00 0.00; In 1.18 0.50 1.33; Sn 0.68 -0.64 -1.73; In -1.30 -1.52 0.66; O -2.26 0.47 0.38; O -1.32 -1.64 -1.47; O -0.26 -0.69 2.51; O 0.55 -2.70 0.09; O 2.49 1.33 -0.05; O -0.07 0.95 -2.70; O 0.01 2.05 2.03; O -0.86 2.71 -0.58; O 2.59 -1.10 1.39; Sn -2.67 1.83 -1.19", "H's_wavenumbers_cm⁻¹": [1529, 1106, 765], "trapped_electrons'_Kohn–Sham_level_eV": {"r²SCAN": 0.23, "HSE06": -0.23, "DD-PBE0": -0.89, "HISS": -0.72}, "formation_energy_eV": {"r²SCAN": 4.43, "HSE06": 4.13, "DD-PBE0": 3.84, "HISS": 4.14}, "of_which_the_images'_correction_in_r²SCAN_eV": 0.03, "to_add_for_a_free_energy_eV": {"note": "Those two gases can't be in equilibrium together. In H₂, water sets a far lower potential for O, which wasn't calculated."}}], "level_(+1/−1)_from_the_conduction_edge_eV": {"r²SCAN": 1.25, "HSE06": 1.09, "DD-PBE0": 0.78, "HISS": 0.72}, "that_level_with_the_lower_forms_one_hop_away_eV": {"r²SCAN": 1.7, "HSE06": 1.67, "DD-PBE0": 1.36, "HISS": 1.31}, "stable_charge_at_the_conduction_edge,_before_any_hop": {"r²SCAN": "+1", "HSE06": "+1", "DD-PBE0": "+1", "HISS": "+1"}, "those_methods_agree_on_it": true, "formation_energy_of_this_site's_vacancy_with_no_H,_before_any_settling_elsewhere,_by_charge_eV": {"+2": {"r²SCAN": 1.63, "HSE06": 1.88, "DD-PBE0": 2.52, "HISS": 3.2, "HSE06, relaxed": 1.96}, "0": {"r²SCAN": 2.13, "HSE06": 1.87, "DD-PBE0": 1.89, "HISS": 2.3, "HSE06, relaxed": 1.86}}, "energy_of_filling_it_from_H₂,_for_each_H,_with_electrons_at_the_conduction_edge_eV": {"from charge 0 to +1": {"r²SCAN": -0.2, "HSE06": 0.08, "DD-PBE0": 0.39, "HISS": 0.39, "HSE06, relaxed": 0.14}, "from charge +2 to +1": {"r²SCAN": 0.3, "HSE06": 0.08, "DD-PBE0": -0.24, "HISS": -0.51, "HSE06, relaxed": 0.04}}, "notes": ["At charge −1, in r²SCAN and HSE06, the highest filled level lies over the conduction edge or within 0.3 eV of it, so in a larger cell the band may take its electrons.", "At charge −1, relaxing in HSE06 led to another structure, with a move of 0.9 Å, so that has no value.", "At charge −1, the film doesn't go back once the defect is undone, but in r²SCAN stays 0.11 eV over where it began."], "note_on_the_runs": "A run of rough relaxations has up to four, with the time of all and the steps of the longest.", "run_times": ["rough r²SCAN relaxations of a search, in our DFT code, 49 runs (154 atoms): 73 to 2,466 s each on 4 vCPUs (AMD EPYC, AMD EPYC 9755, Intel Xeon).", "relaxations with a learned potential, and not DFT (154 atoms): 9 s on one shared H100.", "r²SCAN relaxation and single point, in our DFT code, 4 runs (154 atoms): 175 to 403 s each on 8 vCPUs (AMD EPYC, AMD EPYC 9755, Intel Xeon).", "single points in HSE06, DD-PBE0, HISS, with the search for lower states, in our DFT code, 2 runs (154 atoms): 574 to 937 s each on 16 vCPUs (AMD EPYC, Intel Xeon).", "HSE06 relaxation and single point, in our DFT code, 2 runs (154 atoms): 370 to 719 s each on 16 vCPUs (AMD EPYC, Intel Xeon).", "r²SCAN force constants by finite differences, in our DFT code, 3 runs (154 atoms): 149 to 306 s each on 8 vCPUs (AMD EPYC, AMD EPYC 9755).", "single points in HSE06, DD-PBE0, HISS, with the search for lower states, in our DFT code (154 atoms): 38 s on one H100.", "HSE06 relaxation and single point, in our DFT code (154 atoms): 31 s on one H100.", "the molecule O₂ in each method, in our DFT code (2 atoms): 72 s on one H200.", "the molecule H₂ in each method, in our DFT code (2 atoms): 55 s on one H200.", "single points in r²SCAN, HSE06, DD-PBE0, HISS, with the search for lower states, in our DFT code (154 atoms): 2,150 s on 32 vCPUs (AMD EPYC).", "single points in HSE06, with the search for lower states, in our DFT code (154 atoms): 33 s on one H100."]}